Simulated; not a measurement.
{"formula": "MnNiRuGe", "space_group": "F-43m", "property": "magnetocrystalline anisotropy and orbital moments", "method": {"name": "r²SCAN with spin–orbit coupling, by second variation with a local stand-in for r²SCAN's exchange–correlation kernel in the spins' response", "program": "dft", "known_error": "We haven't tested its orbital moments against measurements."}, "notes": ["Orbital moments are means over a site's atoms, within atomic spheres, in second variation, and positive where parallel to the atom's spin.", "The finest k-mesh has 729 points, with 42 empty bands and a smearing of 0.1 eV.", "The remaining notes are on the crystal's structure and ground state.", "r²SCAN can give a metal moments that are too large, or that the real one lacks, and can choose the wrong order."], "structure": {"cell": {"a": 5.91}, "sites": [["Mn", "4a", 0, 0, 0], ["Ni", "4c", 0.25, 0.25, 0.25], ["Ru", "4d", 0.75, 0.75, 0.75], ["Ge", "4b", 0.5, 0.5, 0.5]], "relaxed_in": "r²SCAN", "starting_structure": "a calculated one from the Open Quantum Materials Database"}, "values": {"anisotropy_constant_MJ_per_m3": null, "spin_magnetisation_T": 1.13, "orbital_moments_μB": {"spins along a": {"Mn": 0.017, "Ni": 0.033, "Ru": -0.026}}}, "ground_state": {"method": "r²SCAN", "program": "dft", "energy_above_hull_meV_per_atom": 44, "magnetic_order": "ferromagnetic"}, "notes_on_the_results": {"notes": ["Spin–orbit coupling is added to the collinear state by second variation. In r²SCAN the spin moments within atomic spheres are Mn 3.64, Ni 0.80, Ru 0.48 μB.", "The crystal and its order are cubic, so to second order in the coupling no direction is favoured. The fourth-order constant that is left isn't calculated. In a metal it is usually some hundredths of a MJ/m³, but can be much more where an atom has a large orbital moment."]}, "run_times": {"this_property": ["r²SCAN single point with force-theorem magnetic anisotropy (4 atoms, 9×9×9 k-mesh, spin-polarised): 53 s on 4 vCPUs (Intel Xeon)."]}}